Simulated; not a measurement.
{"case": "Ge in place of Ga at the interface of Pt(001) on GaN(0001)", "method": "The results below are calculated by density functional theory, and not measured. Each follows the name of its functional. The learned potential PET-MAD relaxed 101 starting structures. From its lowest and displacements of the best, r²SCAN in our DFT code (PAW, 500 eV, Gaussian smearing of 0.1 eV) relaxed 20 to 0.02 eV/Å on a shifted 4×2 k-mesh, and gave the listed sites' values on 7×4. The slab has a dipole correction. Its two ends are held, at the distance that PET-MAD's relaxation or else the clean cell gave, unless r²SCAN's stress across it was over 0.3 GPa and so reset that. HSE06, also in our DFT code, ran on the whole cell at r²SCAN's structures. Its value is its difference from r²SCAN on 2×2, added to r²SCAN's. Taking that on 2×2 with another shift instead moves the energies and shifts that are given by up to 0.01 eV. For 4 of HSE06's sites our DFT code warned that a state with a gap or unpaired electrons might lie lower, which wasn't pursued. Band edges are the bulk crystal's in the same functional, placed in the cell by the potential at its atoms. For the lower density, only each region's lowest site, and any undistorted rival of a distorted one, were relaxed again by r²SCAN in a wider cell, with spin where they had it and values on 3×3. The meshes leave a change of under about 0.03 eV between the densities unresolved. A site has spin only where a moment is given. Nothing has spin–orbit coupling.", "check_against_measurements": "Too few measurements were found to check this method on compounds: r²SCAN missed 5 measured shifts of the barrier, all but one by hydrogen at an unknown density, by 0.06 eV (root mean square), against 0.14 eV for guessing no change. At contacts on Si and Ge the same method failed its checks of both segregation energies and shifts. No measurement tested a segregation or partition energy at a contact on a compound, which site is lowest, the barriers themselves, or any value in HSE06 or at the lower density.", "numerical_checks": "In 24 cases at contacts, r²SCAN single points in VASP came within 0.08 eV of our DFT code's for one segregation energy each and any shift, and a finer k-mesh moved those by up to 0.04 eV. A longer search found no lower site for that energy but for a form of Se in Si that only a dense sheet can take. A slab thinner by a fifth moved four dopants' energies at one contact by up to 0.07 eV from the semiconductor's interior and 0.13 eV from the metal's.", "limits": "This is one ordered interface at 0 K, with one dopant atom in each cell. It has no steps, dislocations, vacancies, clusters or second phases, which can dominate a real sample, and nothing tests whether so much of the dopant would dissolve.", "interface": "Calculated figures here are r²SCAN's, unless another method is named. Pt (fcc, space group Fm-3m, with a = 3.94 Å before straining) is laid with its (001) face on GaN(0001), and its [1 1 0] direction along the semiconductor's [−2 1 1 0]. The semiconductor has r²SCAN's own lattice, and the contact is strained to fit it, by +1.7% along that direction and −1.1% across it, with a shear strain of 3.1%. This orientation was picked because it fits a small cell, and needn't be the one in which a real film grows. The GaN ends in a plane of 8 Ga. The next plane has 9 Pt, and the one over it 9 Pt. The bonds from the semiconductor to the contact, up to 1.2 times the sum of the covalent radii, are 12 Ga–Pt of 2.46 to 3.04 Å. The slab has 24 Å of the semiconductor under 14 Å of the contact. The contact's far face is held on the strained crystal's sites, and is bare. The clean slab is calculated without spin, though r²SCAN would give the contact moments of up to 0.3 μB an atom, which the real metal lacks. Hydrogen closes 6 of the 8 bonds of the semiconductor's far face, and lone pairs fill the rest. A thick or doped crystal would screen the semiconductor's polarisation, but this slab doesn't, so an electron's energy falls by 0.035 eV for each Å of depth. The learned potential PET-MAD searched over where the contact begins and how the two lie, with single atoms of Pt added or removed, and r²SCAN relaxed 4 of its lowest structures. The lowest of those was taken. Short anneals with that potential then found no lower arrangement of the same atoms. The search may have missed a lower structure, and kept only abrupt ones, so any mixing or further reaction of the two crystals is left out. The structure wasn't compared with a measured one.", "definitions": "The segregation energy is that of the cell with Ge on the lowest site found at the interface, less that with it on the lowest found in one side's interior, both in place of Ga. It is negative where the dopant prefers the interface, which reaches from about 4.0 Å under the boundary to 4.1 Å over it. The boundary is the height at which GaN, below, meets Pt. The energies in sites count from that lowest site at the interface. Every cell is neutral and has one dopant, so in an interior too the dopants form a sheet. Its carriers can pass to the other side, 1 to 2 nm away, so that reference isn't a bulk crystal's at a set Fermi level. The shift is the doped cell's barrier for electrons less the clean cell's, from the electrostatic potential at the deep atoms of each side, so that it includes any band bending in the first 1 to 2 nm. The barrier for holes changes by as much the other way. A barrier lies between the Fermi level and a band edge of bulk GaN, and is negative where the Fermi level is in that band. It wasn't tried in place of N or Pt or as an interstitial, where it may lie lower.", "warnings": ["HSE06 had a coarse k-mesh here, on which other contacts' shifts were up to about 0.1 eV off.", "Inside GaN the dopant trades some charge with Pt, which lowers that reference by an amount that depends on its depth and density.", "Some of these results are doubtful; see the notes after them."], "dopant_density_in_1e14_per_cm2": 1.42, "segregation_energy_eV": {"from the interior of GaN": {"r2SCAN": -1.71, "HSE06": -1.82}}, "electron_barrier_shift_eV": {"r2SCAN": -0.18, "HSE06": -0.19}, "lowest_site_at_the_interface": {"relaxed_in": "r2SCAN", "place": "the first atomic layer of GaN", "sort": "in place of Ga", "height_over_the_boundary_A": -1.2, "neighbours": "3 N at 1.90 to 1.91 Å and 1 Pt at 2.35 Å", "replaces_atom": 130}, "barriers_eV": {"r2SCAN": {"clean": {"for electrons": 1.58, "for holes": 0.77}, "doped": {"for electrons": 1.4, "for holes": 0.95}}, "HSE06": {"clean": {"for electrons": 2.04, "for holes": 1.16}, "doped": {"for electrons": 1.85, "for holes": 1.35}}}, "at_a_lower_density_in_r2SCAN": {"dopant_density_in_1e14_per_cm2": 0.71, "segregation_energy_eV": {"from the interior of GaN": -1.36}, "electron_barrier_shift_eV": -0.07, "neighbours_at_the_interface": "3 N at 1.90 Å and 1 Pt at 2.35 Å"}, "sites": [{"relaxed_in": "r2SCAN", "place": "the interior of GaN", "sort": "in place of Ga", "height_over_the_boundary_A": -14.2, "neighbours": "4 N at 1.87 to 1.89 Å", "replaces_atom": 71, "counts_as_the_interface": false, "energy_eV": {"r2SCAN": 1.71, "HSE06": 1.82}, "raises_the_upper_ends_levels_against_the_lowers_by_eV": {"r2SCAN": 1.46}}, {"relaxed_in": "r2SCAN", "place": "the fifth atomic layer of GaN", "sort": "in place of Ga", "height_over_the_boundary_A": -6.4, "neighbours": "4 N at 1.86 to 1.90 Å", "replaces_atom": 127, "counts_as_the_interface": false, "energy_eV": {"r2SCAN": 0.86}, "raises_the_upper_ends_levels_against_the_lowers_by_eV": {"r2SCAN": 1.13}}, {"relaxed_in": "r2SCAN", "place": "the third atomic layer of GaN", "sort": "in place of Ga", "height_over_the_boundary_A": -3.8, "neighbours": "4 N at 1.85 to 1.90 Å", "replaces_atom": 125, "counts_as_the_interface": true, "energy_eV": {"r2SCAN": 0.41, "HSE06": 0.38}, "electron_barrier_shift_eV": {"r2SCAN": -0.7, "HSE06": -0.76}}, {"relaxed_in": "r2SCAN", "place": "the first atomic layer of GaN", "sort": "in place of Ga", "height_over_the_boundary_A": -1.2, "neighbours": "3 N at 1.90 to 1.91 Å and 1 Pt at 2.35 Å", "replaces_atom": 130, "counts_as_the_interface": true, "energy_eV": {"r2SCAN": 0.0, "HSE06": 0.0}, "electron_barrier_shift_eV": {"r2SCAN": -0.18, "HSE06": -0.19}}, {"relaxed_in": "r2SCAN", "place": "the first atomic layer of GaN", "sort": "in place of Ga", "height_over_the_boundary_A": -1.2, "neighbours": "3 N at 1.90 to 1.91 Å and 1 Pt at 2.35 Å", "replaces_atom": 136, "counts_as_the_interface": true, "energy_eV": {"r2SCAN": 0.01, "HSE06": 0.03}, "electron_barrier_shift_eV": {"r2SCAN": -0.18, "HSE06": -0.2}}, {"relaxed_in": "r2SCAN", "place": "the first atomic layer of GaN", "sort": "in place of Ga", "height_over_the_boundary_A": -1.2, "neighbours": "3 N at 1.91 to 1.92 Å and 1 Pt at 2.36 Å", "replaces_atom": 124, "counts_as_the_interface": true, "energy_eV": {"r2SCAN": 0.02}, "electron_barrier_shift_eV": {"r2SCAN": -0.16}}, {"relaxed_in": "r2SCAN", "place": "the first atomic layer of GaN", "sort": "in place of Ga", "height_over_the_boundary_A": -1.2, "neighbours": "3 N at 1.91 to 1.92 Å and 1 Pt at 2.36 Å", "replaces_atom": 166, "counts_as_the_interface": true, "energy_eV": {"r2SCAN": 0.05}, "electron_barrier_shift_eV": {"r2SCAN": -0.16}}], "change_in_an_electrons_potential_energy": {"about": "In r²SCAN, with the dopant on that lowest site: the median over the other atoms in slices of 4 Å, against the deep atoms of GaN.", "height_over_the_boundary_A": [-25, -22, -18, -14, -10, -6, -2, 2, 6, 10, 14], "eV": [0.0, 0.0, 0.0, 0.0, 0.0, 0.0, 0.01, 0.17, 0.18, 0.18, 0.18]}, "structures": {"about": "Cartesian positions in Å, both relaxed in r²SCAN. The doped one has the lowest site at the interface, and began from PET-MAD's relaxed structure. Atoms count from 1.", "cell": [[-6.3657, 0.0, 0.0], [3.1829, -11.0258, 0.0], [0.0, 0.0, 54.1248]], "boundary_z": 32.68, "held_atoms": [1, 2, 9, 10, 17, 18, 25, 26, 33, 34, 41, 42, 49, 50, 57, 58, 65, 66, 67, 68, 69, 70, 197, 198, 202, 203, 207, 208, 212, 213, 217, 218, 222, 223, 227, 228, 232, 233, 237, 238], "clean": ["Ga -1.649 -8.306 8.101", "N -3.176 -9.184 7.463", "Ga -1.585 -8.269 13.302", "N -1.578 -8.264 10.058", "Ga -3.175 -9.188 10.697", "N -3.175 -9.186 12.650", "N -1.583 -8.268 15.248", "Ga -3.174 -9.186 15.897", "Ga -3.176 -5.510 8.145", "N 1.597 -6.432 7.519", "Ga -3.175 -5.511 13.305", "N -3.175 -5.512 10.062", "Ga 1.591 -6.435 10.714", "N 1.600 -6.430 12.658", "N -3.174 -5.511 15.250", "Ga 1.600 -6.430 15.896", "Ga -4.839 -2.793 8.101", "N 0.007 -3.677 7.460", "Ga -4.768 -2.756 13.302", "N -4.759 -2.751 10.058", "Ga 0.008 -3.673 10.696", "N 0.008 -3.673 12.649", "N -4.766 -2.755 15.248", "Ga 0.009 -3.673 15.897", "Ga 1.663 -8.306 8.101", "N 0.007 -9.188 7.520", "Ga 1.601 -8.269 13.302", "N 1.593 -8.264 10.058", "Ga 0.008 -9.176 10.714", "N 0.008 -9.187 12.657", "N 1.600 -8.268 15.248", "Ga 0.009 -9.186 15.896", "Ga 0.007 -5.437 8.101", "N -1.583 -6.432 7.519", "Ga 0.008 -5.509 13.302", "N 0.008 -5.519 10.058", "Ga -1.575 -6.435 10.714", "N -1.584 -6.430 12.658", "N 0.009 -5.511 15.248", "Ga -1.582 -6.430 15.896", "Ga -1.513 -2.793 8.100", "N -3.176 -3.670 7.521", "Ga -1.582 -2.756 13.302", "N -1.592 -2.751 10.058", "Ga -3.175 -3.664 10.714", "N -3.175 -3.675 12.658", "N -1.582 -2.755 15.248", "Ga -3.174 -3.673 15.896", "Ga -3.176 -0.007 8.143", "N -4.768 -0.919 7.519", "Ga 0.008 -11.024 13.306", "N 0.008 -11.022 10.061", "Ga -4.771 -0.923 10.715", "N -4.765 -0.917 12.658", "N 0.009 -11.024 15.250", "Ga -4.766 -0.917 15.896", "Ga -3.176 -10.942 8.103", "N -1.583 -0.919 7.519", "Ga -3.175 -11.022 13.302", "N -6.358 -0.009 10.060", "Ga -1.580 -0.923 10.715", "N -1.584 -0.917 12.658", "N -3.174 -11.023 15.248", "Ga -1.582 -0.917 15.896", "H 1.614 -6.422 6.500", "H 0.007 -9.207 6.501", "H -1.600 -6.422 6.501", "H -3.176 -3.690 6.503", "H -4.783 -0.908 6.500", "H -1.569 -0.908 6.500", "Ga -1.582 -8.267 18.490", "N -3.174 -9.186 17.842", "Ga -1.581 -8.267 23.675", "N -1.582 -8.267 20.436", "Ga -3.173 -9.186 21.083", "N -3.173 -9.186 23.029", "Ga -3.174 -5.511 18.489", "N 1.601 -6.430 17.842", "Ga -3.173 -5.510 23.675", "N -3.173 -5.510 20.435", "Ga 1.601 -6.429 21.083", "N 1.601 -6.429 23.029", "Ga -4.765 -2.754 18.490", "N 0.009 -3.673 17.842", "Ga -4.764 -2.754 23.676", "N -4.765 -2.754 20.436", "Ga 0.010 -3.673 21.083", "N 0.010 -3.673 23.029", "Ga 1.601 -8.267 18.490", "N 0.009 -9.186 17.842", "Ga 1.601 -8.267 23.677", "N 1.601 -8.267 20.436", "Ga 0.010 -9.186 21.083", "N 0.010 -9.186 23.029", "Ga 0.009 -5.511 18.490", "N -1.582 -6.430 17.842", "Ga 0.010 -5.510 23.677", "N 0.010 -5.510 20.435", "Ga -1.582 -6.429 21.083", "N -1.581 -6.429 23.029", "Ga -1.582 -2.754 18.490", "N -3.174 -3.673 17.842", "Ga -1.581 -2.754 23.677", "N -1.582 -2.754 20.436", "Ga -3.173 -3.673 21.083", "N -3.173 -3.672 23.029", "Ga 0.009 -11.024 18.489", "N -4.765 -0.917 17.842", "Ga 0.010 -11.023 23.676", "N 0.010 -11.023 20.435", "Ga -4.765 -0.916 21.083", "N -4.764 -0.916 23.029", "Ga -3.174 -11.024 18.490", "N -1.582 -0.917 17.842", "Ga -3.173 -11.023 23.677", "N -3.173 -11.023 20.436", "Ga -1.582 -0.916 21.083", "N -1.581 -0.916 23.029", "Ga -1.578 -8.263 28.872", "N -1.581 -8.267 25.621", "Ga -3.171 -9.185 26.271", "N -3.170 -9.183 28.218", "N -1.579 -8.266 30.824", "Ga -3.178 -9.185 31.473", "Ga -3.167 -5.508 28.869", "N -3.173 -5.510 25.620", "Ga 1.603 -6.428 26.270", "N 1.604 -6.426 28.217", "N -3.170 -5.511 30.820", "Ga 1.592 -6.430 31.453", "Ga -4.758 -2.753 28.869", "N -4.764 -2.753 25.622", "Ga 0.011 -3.672 26.271", "N 0.013 -3.671 28.217", "N -4.758 -2.753 30.820", "Ga 0.006 -3.675 31.456", "Ga 1.599 -8.267 28.858", "N 1.602 -8.267 25.624", "Ga 0.009 -9.186 26.270", "N 0.007 -9.187 28.215", "N 1.591 -8.265 30.801", "Ga 0.012 -9.177 31.518", "Ga 0.006 -5.512 28.859", "N 0.010 -5.510 25.623", "Ga -1.582 -6.430 26.268", "N -1.583 -6.431 28.213", "N 0.000 -5.513 30.800", "Ga -1.574 -6.417 31.553", "Ga -1.584 -2.756 28.863", "N -1.581 -2.754 25.623", "Ga -3.173 -3.673 26.269", "N -3.172 -3.674 28.214", "N -1.585 -2.761 30.807", "Ga -3.156 -3.676 31.552", "Ga 0.010 -11.022 28.869", "N 0.010 -11.023 25.622", "Ga -4.763 -0.917 26.271", "N -4.762 -0.917 28.217", "N -3.171 -0.002 30.818", "Ga -4.757 -0.920 31.513", "Ga -3.171 -11.023 28.862", "N -3.172 -11.023 25.624", "Ga -1.581 -0.916 26.271", "N -1.581 -0.916 28.217", "N -3.174 -11.019 30.809", "Ga -1.581 -0.917 31.478", "Pt -5.027 -0.096 33.865", "Pt -3.083 -0.698 35.826", "Pt -1.148 -1.300 37.790", "Pt 0.633 -9.864 33.857", "Pt 2.572 -10.491 35.839", "Pt -5.024 -0.087 37.796", "Pt -3.259 -8.671 33.889", "Pt -1.310 -9.264 35.825", "Pt 0.619 -9.868 37.797", "Pt -3.611 -2.535 33.824", "Pt -1.676 -3.153 35.820", "Pt 0.269 -3.755 37.783", "Pt -5.552 -1.917 35.837", "Pt -3.612 -2.536 37.802", "Pt -2.194 -4.971 33.781", "Pt -0.267 -5.597 35.822", "Pt 1.691 -6.206 37.783", "Pt 0.285 -3.756 33.900", "Pt -4.130 -4.365 35.827", "Pt -2.202 -4.977 37.805", "Pt -0.780 -7.414 33.814", "Pt 1.151 -8.040 35.834", "Pt -3.257 -8.658 37.789", "Pt 1.698 -6.214 33.901", "Pt -2.718 -6.809 35.821", "Pt -0.793 -7.417 37.802", "Pt -1.132 -1.297 33.884", "Pt -5.579 -1.917 39.753", "Pt -3.666 -2.515 41.731", "Pt -1.760 -3.114 43.702", "Pt 0.139 -3.714 45.656", "Pt -4.325 -4.312 47.625", "Pt -3.101 -0.685 39.761", "Pt -1.191 -1.286 41.730", "Pt -5.650 -1.890 43.699", "Pt -3.751 -2.489 45.656", "Pt -1.849 -3.087 47.625", "Pt 2.557 -10.487 39.753", "Pt -5.079 -0.067 41.729", "Pt -3.175 -0.665 43.702", "Pt -1.275 -1.264 45.656", "Pt -5.739 -1.862 47.625", "Pt -4.165 -4.368 39.757", "Pt -2.252 -4.964 41.733", "Pt -0.346 -5.565 43.701", "Pt 1.554 -6.164 45.656", "Pt -2.910 -6.763 47.625", "Pt -1.687 -3.132 39.764", "Pt 0.224 -3.738 41.731", "Pt -4.236 -4.341 43.700", "Pt -2.336 -4.939 45.656", "Pt -0.435 -5.538 47.625", "Pt -2.748 -6.815 39.761", "Pt -0.837 -7.413 41.732", "Pt 1.069 -8.016 43.700", "Pt -3.397 -8.615 45.656", "Pt -1.496 -9.213 47.625", "Pt -0.271 -5.580 39.762", "Pt 1.640 -6.192 41.731", "Pt -2.821 -6.793 43.701", "Pt -0.922 -7.389 45.656", "Pt 0.980 -7.988 47.625", "Pt -1.333 -9.262 39.760", "Pt 0.578 -9.862 41.730", "Pt 2.484 -10.466 43.699", "Pt -5.166 -0.039 45.656", "Pt -3.264 -0.637 47.625", "Pt 1.143 -8.031 39.757", "Pt -3.310 -8.644 41.729", "Pt -1.406 -9.242 43.702", "Pt 0.493 -9.840 45.656", "Pt 2.395 -10.438 47.625"], "doped": ["Ga -1.649 -8.306 8.092", "N -3.176 -9.184 7.455", "Ga -1.586 -8.265 13.294", "N -1.578 -8.262 10.050", "Ga -3.176 -9.186 10.688", "N -3.176 -9.183 12.641", "N -1.584 -8.262 15.240", "Ga -3.175 -9.181 15.888", "Ga -3.176 -5.510 8.137", "N 1.597 -6.432 7.511", "Ga -3.176 -5.508 13.297", "N -3.176 -5.510 10.054", "Ga 1.590 -6.433 10.706", "N 1.599 -6.426 12.649", "N -3.175 -5.506 15.242", "Ga 1.599 -6.424 15.887", "Ga -4.839 -2.793 8.092", "N 0.007 -3.677 7.452", "Ga -4.769 -2.752 13.294", "N -4.759 -2.749 10.049", "Ga 0.007 -3.671 10.688", "N 0.007 -3.669 12.641", "N -4.767 -2.749 15.240", "Ga 0.008 -3.668 15.888", "Ga 1.663 -8.306 8.092", "N 0.007 -9.188 7.511", "Ga 1.601 -8.265 13.294", "N 1.593 -8.262 10.050", "Ga 0.007 -9.174 10.705", "N 0.007 -9.184 12.649", "N 1.599 -8.262 15.240", "Ga 0.008 -9.180 15.888", "Ga 0.007 -5.437 8.092", "N -1.583 -6.432 7.511", "Ga 0.007 -5.505 13.294", "N 0.007 -5.517 10.050", "Ga -1.576 -6.433 10.706", "N -1.585 -6.426 12.649", "N 0.008 -5.505 15.240", "Ga -1.584 -6.424 15.888", "Ga -1.513 -2.793 8.092", "N -3.176 -3.670 7.513", "Ga -1.582 -2.752 13.294", "N -1.593 -2.749 10.049", "Ga -3.176 -3.662 10.706", "N -3.176 -3.671 12.649", "N -1.584 -2.749 15.240", "Ga -3.175 -3.667 15.888", "Ga -3.176 -0.007 8.135", "N -4.768 -0.919 7.510", "Ga 0.007 -11.020 13.297", "N 0.007 -11.020 10.052", "Ga -4.772 -0.921 10.706", "N -4.766 -0.913 12.649", "N 0.008 -11.019 15.242", "Ga -4.767 -0.911 15.888", "Ga -3.176 -10.942 8.094", "N -1.583 -0.919 7.510", "Ga -3.175 -11.018 13.293", "N -6.359 -0.008 10.051", "Ga -1.580 -0.921 10.706", "N -1.585 -0.913 12.649", "N -3.175 -11.018 15.239", "Ga -1.583 -0.911 15.887", "H 1.614 -6.422 6.492", "H 0.007 -9.206 6.493", "H -1.600 -6.422 6.492", "H -3.176 -3.690 6.494", "H -4.783 -0.908 6.492", "H -1.569 -0.908 6.492", "Ga -1.584 -8.260 18.481", "N -3.175 -9.179 17.834", "Ga -1.583 -8.256 23.667", "N -1.583 -8.258 20.426", "Ga -3.175 -9.177 21.074", "N -3.174 -9.175 23.020", "Ga -3.175 -5.503 18.480", "N 1.599 -6.422 17.833", "Ga -3.173 -5.498 23.664", "N -3.175 -5.501 20.426", "Ga 1.600 -6.420 21.074", "N 1.600 -6.418 23.020", "Ga -4.766 -2.747 18.481", "N 0.008 -3.666 17.834", "Ga -4.766 -2.742 23.668", "N -4.766 -2.744 20.427", "Ga 0.008 -3.663 21.074", "N 0.009 -3.660 23.019", "Ga 1.599 -8.260 18.481", "N 0.008 -9.179 17.833", "Ga 1.600 -8.257 23.666", "N 1.600 -8.258 20.427", "Ga 0.008 -9.177 21.074", "N 0.008 -9.175 23.020", "Ga 0.008 -5.503 18.481", "N -1.583 -6.422 17.833", "Ga 0.008 -5.498 23.665", "N 0.008 -5.501 20.427", "Ga -1.583 -6.420 21.073", "N -1.583 -6.419 23.018", "Ga -1.584 -2.747 18.481", "N -3.175 -3.665 17.833", "Ga -1.582 -2.742 23.668", "N -1.583 -2.744 20.427", "Ga -3.174 -3.663 21.074", "N -3.174 -3.660 23.019", "Ga 0.008 -11.016 18.481", "N -4.767 -0.909 17.833", "Ga 0.008 -11.012 23.669", "N 0.008 -11.014 20.427", "Ga -4.766 -0.907 21.075", "N -4.766 -0.904 23.021", "Ga -3.175 -11.016 18.481", "N -1.583 -0.909 17.833", "Ga -3.174 -11.012 23.671", "N -3.175 -11.014 20.427", "Ga -1.583 -0.907 21.075", "N -1.583 -0.904 23.021", "Ga -1.580 -8.248 28.872", "N -1.583 -8.254 25.613", "Ga -3.173 -9.172 26.265", "N -3.174 -9.165 28.213", "N -1.581 -8.245 30.816", "Ga -3.173 -9.170 31.489", "Ga -3.175 -5.495 28.836", "N -3.172 -5.496 25.609", "Ga 1.601 -6.415 26.245", "N 1.601 -6.412 28.188", "N -3.214 -5.523 30.790", "Ge 1.598 -6.407 31.473", "Ga -4.758 -2.736 28.868", "N -4.765 -2.739 25.613", "Ga 0.010 -3.657 26.263", "N 0.013 -3.658 28.210", "N -4.754 -2.732 30.813", "Ga 0.016 -3.649 31.478", "Ga 1.595 -8.244 28.837", "N 1.600 -8.256 25.612", "Ga 0.007 -9.174 26.263", "N 0.007 -9.169 28.210", "N 1.588 -8.185 30.793", "Ga 0.001 -9.154 31.555", "Ga 0.011 -5.499 28.834", "N 0.007 -5.495 25.610", "Ga -1.583 -6.417 26.257", "N -1.583 -6.414 28.205", "N 0.046 -5.526 30.788", "Ga -1.574 -6.416 31.591", "Ga -1.584 -2.742 28.859", "N -1.582 -2.740 25.614", "Ga -3.174 -3.658 26.259", "N -3.174 -3.659 28.204", "N -1.581 -2.767 30.798", "Ga -3.156 -3.657 31.571", "Ga 0.011 -11.006 28.870", "N 0.009 -11.010 25.615", "Ga -4.765 -0.902 26.267", "N -4.764 -0.899 28.212", "N -3.163 0.027 30.814", "Ga -4.757 -0.894 31.516", "Ga -3.175 -11.008 28.860", "N -3.174 -11.009 25.617", "Ga -1.583 -0.902 26.266", "N -1.584 -0.903 28.210", "N -3.184 -10.994 30.801", "Ga -1.582 -0.906 31.495", "Pt -4.975 -0.118 33.872", "Pt -3.027 -0.720 35.831", "Pt -1.099 -1.322 37.791", "Pt 0.693 -9.896 33.847", "Pt 2.620 -10.512 35.842", "Pt -4.978 -0.106 37.794", "Pt -3.204 -8.698 33.894", "Pt -1.253 -9.283 35.830", "Pt 0.667 -9.889 37.804", "Pt -3.558 -2.556 33.834", "Pt -1.626 -3.186 35.818", "Pt 0.316 -3.783 37.776", "Pt -5.498 -1.944 35.840", "Pt -3.563 -2.561 37.801", "Pt -2.134 -4.994 33.748", "Pt -0.208 -5.630 35.811", "Pt 1.737 -6.226 37.788", "Pt 0.338 -3.777 33.900", "Pt -4.078 -4.410 35.813", "Pt -2.159 -5.002 37.801", "Pt -0.728 -7.456 33.809", "Pt 1.205 -8.051 35.825", "Pt -3.212 -8.671 37.784", "Pt 1.752 -6.235 33.813", "Pt -2.675 -6.822 35.808", "Pt -0.741 -7.435 37.799", "Pt -1.077 -1.324 33.879", "Pt -5.544 -1.936 39.747", "Pt -3.646 -2.524 41.729", "Pt -1.752 -3.118 43.702", "Pt 0.139 -3.714 45.656", "Pt -4.325 -4.312 47.625", "Pt -3.066 -0.701 39.763", "Pt -1.169 -1.297 41.728", "Pt -5.643 -1.894 43.699", "Pt -3.751 -2.489 45.656", "Pt -1.849 -3.087 47.625", "Pt 2.594 -10.501 39.750", "Pt -5.059 -0.077 41.725", "Pt -3.168 -0.669 43.701", "Pt -1.275 -1.264 45.656", "Pt -5.739 -1.862 47.625", "Pt -4.132 -4.384 39.758", "Pt -2.233 -4.973 41.733", "Pt -0.338 -5.569 43.702", "Pt 1.554 -6.164 45.656", "Pt -2.910 -6.763 47.625", "Pt -1.653 -3.152 39.760", "Pt 0.243 -3.748 41.730", "Pt -4.228 -4.343 43.699", "Pt -2.336 -4.939 45.656", "Pt -0.435 -5.538 47.625", "Pt -2.712 -6.830 39.759", "Pt -0.815 -7.423 41.733", "Pt 1.076 -8.021 43.700", "Pt -3.397 -8.615 45.656", "Pt -1.496 -9.213 47.625", "Pt -0.237 -5.596 39.761", "Pt 1.660 -6.200 41.732", "Pt -2.814 -6.796 43.701", "Pt -0.922 -7.389 45.656", "Pt 0.980 -7.988 47.625", "Pt -1.297 -9.275 39.755", "Pt 0.598 -9.873 41.730", "Pt 2.491 -10.471 43.699", "Pt -5.166 -0.039 45.656", "Pt -3.264 -0.637 47.625", "Pt 1.181 -8.047 39.761", "Pt -3.287 -8.654 41.728", "Pt -1.400 -9.246 43.702", "Pt 0.493 -9.840 45.656", "Pt 2.395 -10.438 47.625"]}, "notes_on_the_results": {"warnings": ["The clean cell has a built-in field, so its band edges are followed to the boundary, and in r²SCAN its barriers change by 0.03 eV for each Å by which that is placed differently.", "In r²SCAN a site about halfway to the interior of GaN differs from the like site there by −0.84 eV, so that reference depends on its depth or its neighbours.", "In r²SCAN the segregation energy from GaN changes by +0.35 eV at the lower density, so the main value isn't a lone dopant's."]}, "run_times": ["r²SCAN relaxation in our DFT code, 23 runs (238 atoms): 572 to 2,252 s each on 16 vCPUs (AMD EPYC).", "search of the dopant's sites with the learned potential PET-MAD (238 atoms): 364 s on 16 vCPUs (Intel Xeon).", "r²SCAN single point in our DFT code, 11 runs (238 atoms): 588 to 2,153 s each on 32 vCPUs (AMD EPYC).", "HSE06 single point in our DFT code, 10 runs (238 atoms): 407 to 661 s each on 32 vCPUs (AMD EPYC).", "r²SCAN single point in our DFT code, 10 runs (238 atoms): 194 to 255 s each on 16 vCPUs (AMD EPYC).", "r²SCAN relaxation in our DFT code, 3 runs (476 atoms): 587 to 1,634 s each on 32 vCPUs (AMD EPYC).", "r²SCAN single point in our DFT code, 3 runs (476 atoms): 860 to 1,296 s each on 60 vCPUs (Intel Xeon).", "r²SCAN band edges of a bulk crystal in our DFT code, 2 runs (4 atoms): 7 to 9 s each on 16 vCPUs (AMD EPYC).", "HSE06 band edges of a bulk crystal in our DFT code (4 atoms): 11 s on 16 vCPUs (AMD EPYC)."]}